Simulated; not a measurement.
{"material": "amorphous Ta₀.₆Ti₀.₄O₂.₃ on monolayer MoTe₂", "family": "amorphous insulators on monolayer channels", "design": {"channel": "MoTe2", "host": "Ta", "guest": "Ti", "share": 0.4, "nitrogen": 0}, "what": "one cell of amorphous Ta₀.₆Ti₀.₄O₂.₃", "formula": "Ta18Ti12O69", "method": "Quenched from the melt with the learned potential PET-MAD, which also gave the vibrations, and relaxed with its cell in r²SCAN (our DFT code). The gap with vibrations is from one snapshot, so its difference from the gap at rest is noisy. A gap is at Γ. It passes over one filled level for every 20 anions, and up to as many empty ones that are spread over fewer than ten atoms. The optical permittivity is from r²SCAN in VASP.", "check_against_measurements": {"summary": "This method failed its check, against 20 barriers for holes by photoemission on MoS₂ and WS₂ of one or more layers. A change of insulator was 1.31 eV off (root mean square), where 0.5 was allowed and predicting no change gives 1.28. The values were 1.0 eV off, and the worst, one each of TiO₂ and ZnO, 2.5 eV. Three changes of channel on silica were 0.95 eV off, against 0.57. Six conduction edges by internal photoemission were from 0.4 eV too low to 1.4 eV too high. These figures are from before hydrogen was tethered to the anions in the melt. The channel's gap, which the barrier for electrons subtracts, is unchecked, as are the density, the permittivity and the bonds.", "properties": {}}, "caveats": ["By our own rule, a cell is partly crystallised if its cations' strongest Bragg peak is over half a perfect crystal's. Glassy ones have 0.15 to 0.4 of it, and some lie between.", "The hybrid's gaps of these glasses can miss those of real films by about 2 eV either way. Silica's is 9.9 eV against a measured 8.9 (Afanas'ev and Stesmans, 2000)."], "quench_ps": 14.1, "partly_crystallised": false, "density_g_cm3": 5.153, "optical_permittivity_zz": 3.671, "gap_ev": {"r2scan": 3.791, "hse06": 4.83, "dielectric_dependent_pbe0": 5.814, "dielectric_dependent_pbe0_with_vibrations": 5.718}, "cations": {"Ta": {"anions_around": 5.389, "median_bond_angstrom": 1.925}, "Ti": {"anions_around": 4.75, "median_bond_angstrom": 1.856}}, "largest_force_left_ev_angstrom": 0.068, "structure_from_learned_potential": {"lattice_angstrom": [[11.598, 0.0, 0.0], [0.0, 11.598, 0.0], [0.0, 0.0, 11.598]], "sites_fractional": [["O", 0.213, 0.0612, 0.2733], ["Ta", 0.9248, 0.2142, 0.4268], ["Ta", 0.2765, 0.7388, 0.4567], ["Ta", 0.7842, 0.2491, 0.7069], ["O", 0.8525, 0.5341, 0.1168], ["O", 0.4502, 0.7477, 0.7911], ["O", 0.9793, 0.8467, 0.9214], ["Ta", 0.961, 0.9225, 0.5224], ["Ta", 0.1272, 0.2633, 0.1014], ["O", 0.6145, 0.4587, 0.97], ["O", 0.7948, 0.8737, 0.7962], ["O", 0.214, 0.224, 0.9794], ["Ta", 0.3997, 0.6067, 0.7304], ["Ti", 0.7541, 0.6198, 0.2041], ["O", 0.6179, 0.7992, 0.6408], ["O", 0.7378, 0.0024, 0.2126], ["O", 0.7916, 0.7663, 0.164], ["O", 0.3179, 0.0636, 0.8822], ["Ti", 0.1826, 0.1417, 0.8335], ["O", 0.8355, 0.2665, 0.5446], ["Ti", 0.2273, 0.1979, 0.3739], ["Ta", 0.0878, 0.4824, 0.4169], ["O", 0.8489, 0.1935, 0.2879], ["O", 0.5727, 0.1767, 0.3981], ["O", 0.1922, 0.0602, 0.6947], ["O", 0.0126, 0.154, 0.1228], ["O", 0.9155, 0.8117, 0.3903], ["O", 0.8358, 0.8164, 0.5761], ["O", 0.0097, 0.9295, 0.6825], ["Ta", 0.1192, 0.9347, 0.2597], ["O", 0.7778, 0.2211, 0.0624], ["O", 0.5223, 0.2068, 0.9687], ["Ti", 0.0109, 0.54, 0.1165], ["O", 0.6787, 0.4127, 0.4142], ["O", 0.0503, 0.0721, 0.8736], ["O", 0.1761, 0.2894, 0.7682], ["O", 0.4293, 0.7729, 0.4173], ["Ta", 0.3701, 0.444, 0.4671], ["O", 0.3481, 0.1775, 0.4701], ["O", 0.2206, 0.3718, 0.423], ["O", 0.6893, 0.6211, 0.5097], ["O", 0.2534, 0.5813, 0.42], ["Ti", 0.7536, 0.7517, 0.7143], ["O", 0.9511, 0.9622, 0.2254], ["O", 0.6005, 0.6225, 0.2651], ["O", 0.2201, 0.2774, 0.229], ["Ta", 0.1857, 0.9, 0.6944], ["O", 0.2899, 0.5371, 0.8243], ["O", 0.6858, 0.8105, 0.3726], ["Ta", 0.8531, 0.0976, 0.1435], ["O", 0.2027, 0.8054, 0.3248], ["O", 0.8817, 0.0538, 0.4886], ["Ti", 0.6774, 0.5011, 0.8273], ["O", 0.0772, 0.6551, 0.0359], ["O", 0.5384, 0.9885, 0.8181], ["O", 0.9766, 0.3722, 0.3902], ["O", 0.3202, 0.4537, 0.6265], ["O", 0.7284, 0.4346, 0.6683], ["O", 0.0778, 0.9615, 0.4214], ["Ta", 0.1806, 0.4412, 0.7266], ["O", 0.8285, 0.6027, 0.3353], ["O", 0.5002, 0.352, 0.5296], ["O", 0.0593, 0.4026, 0.0586], ["O", 0.6133, 0.3218, 0.1737], ["O", 0.5189, 0.0063, 0.578], ["Ti", 0.4539, 0.12, 0.8495], ["Ti", 0.802, 0.8723, 0.2754], ["Ti", 0.6228, 0.475, 0.5565], ["O", 0.6425, 0.202, 0.6323], ["O", 0.0915, 0.4526, 0.5917], ["Ta", 0.5774, 0.3206, 0.3304], ["O", 0.8462, 0.0203, 0.9947], ["O", 0.6832, 0.6563, 0.8184], ["Ta", 0.6453, 0.3011, 0.0069], ["O", 0.4287, 0.3824, 0.3204], ["Ta", 0.4999, 0.1638, 0.5594], ["O", 0.192, 0.8241, 0.836], ["Ta", 0.4984, 0.8872, 0.6997], ["O", 0.705, 0.301, 0.8476], ["O", 0.9228, 0.3358, 0.7354], ["Ta", 0.9082, 0.9829, 0.8526], ["O", 0.4853, 0.5627, 0.4758], ["O", 0.3434, 0.8946, 0.6485], ["O", 0.1545, 0.8097, 0.5567], ["O", 0.1454, 0.8841, 0.1025], ["O", 0.5374, 0.5189, 0.7103], ["O", 0.0863, 0.1818, 0.4396], ["Ti", 0.5769, 0.6977, 0.3983], ["O", 0.3233, 0.677, 0.611], ["O", 0.8639, 0.6249, 0.654], ["O", 0.0062, 0.6155, 0.4757], ["Ti", 0.1095, 0.7968, 0.9766], ["Ti", 0.9202, 0.4928, 0.7422], ["Ta", 0.8557, 0.6745, 0.4829], ["O", 0.8378, 0.1066, 0.7585], ["O", 0.4292, 0.1874, 0.712], ["O", 0.8311, 0.5043, 0.865], ["O", 0.0618, 0.523, 0.8041], ["O", 0.0749, 0.537, 0.26]]}, "structure_after_r2scan": {"lattice_angstrom": [[12.009, -0.305, -0.335], [-0.305, 11.748, 0.307], [-0.335, 0.307, 11.296]], "sites_fractional": [["O", 0.193, 0.074, 0.2886], ["Ta", 0.926, 0.2216, 0.4381], ["Ta", 0.297, 0.7465, 0.4526], ["Ta", 0.7689, 0.2415, 0.6914], ["O", 0.8345, 0.5309, 0.1142], ["O", 0.4904, 0.7329, 0.8158], ["O", 0.9615, 0.8595, 0.9332], ["Ta", 0.9454, 0.9195, 0.5269], ["Ta", 0.115, 0.2727, 0.0894], ["O", 0.6386, 0.4501, 0.9494], ["O", 0.79, 0.8945, 0.7915], ["O", 0.1978, 0.2487, 0.9651], ["Ta", 0.429, 0.6097, 0.7304], ["Ti", 0.749, 0.6173, 0.1997], ["O", 0.6132, 0.8237, 0.6348], ["O", 0.7429, 0.0066, 0.202], ["O", 0.7907, 0.764, 0.1591], ["O", 0.3153, 0.079, 0.9036], ["Ti", 0.1932, 0.1471, 0.8271], ["O", 0.8077, 0.258, 0.5243], ["Ti", 0.208, 0.2113, 0.3828], ["Ta", 0.0926, 0.4989, 0.4247], ["O", 0.8812, 0.199, 0.2843], ["O", 0.5398, 0.1832, 0.3949], ["O", 0.1978, 0.054, 0.6971], ["O", 0.0179, 0.1485, 0.1113], ["O", 0.8879, 0.8132, 0.3992], ["O", 0.8542, 0.7794, 0.6014], ["O", 0.0124, 0.9217, 0.684], ["Ta", 0.1095, 0.9425, 0.2719], ["O", 0.7797, 0.229, 0.0761], ["O", 0.5297, 0.1972, 0.9636], ["Ti", 0.9869, 0.5305, 0.1135], ["O", 0.6548, 0.4146, 0.4055], ["O", 0.0539, 0.0818, 0.8613], ["O", 0.2141, 0.2874, 0.7388], ["O", 0.4346, 0.7671, 0.3803], ["Ta", 0.3716, 0.4427, 0.466], ["O", 0.3325, 0.1871, 0.4743], ["O", 0.2174, 0.3825, 0.4323], ["O", 0.6881, 0.6249, 0.505], ["O", 0.2521, 0.5951, 0.4249], ["Ti", 0.7415, 0.7787, 0.71], ["O", 0.9464, 0.9655, 0.2331], ["O", 0.6022, 0.6208, 0.2509], ["O", 0.1981, 0.2892, 0.2305], ["Ta", 0.183, 0.8946, 0.7067], ["O", 0.3199, 0.54, 0.829], ["O", 0.6713, 0.8194, 0.3522], ["Ta", 0.8606, 0.1024, 0.1425], ["O", 0.2101, 0.8269, 0.3358], ["O", 0.8822, 0.0552, 0.4918], ["Ti", 0.7083, 0.4967, 0.8115], ["O", 0.0482, 0.6543, 0.0377], ["O", 0.539, 0.982, 0.8258], ["O", 0.9827, 0.3804, 0.4271], ["O", 0.3329, 0.4896, 0.623], ["O", 0.7116, 0.4145, 0.6599], ["O", 0.0696, 0.94, 0.4416], ["Ta", 0.2092, 0.4435, 0.7368], ["O", 0.8219, 0.59, 0.3384], ["O", 0.4848, 0.3527, 0.5401], ["O", 0.0266, 0.3976, 0.0561], ["O", 0.601, 0.3195, 0.1625], ["O", 0.4691, 0.9953, 0.577], ["Ti", 0.4532, 0.1059, 0.8551], ["Ti", 0.7934, 0.8711, 0.2673], ["Ti", 0.6169, 0.4795, 0.5458], ["O", 0.6275, 0.1803, 0.6283], ["O", 0.108, 0.4809, 0.6072], ["Ta", 0.5545, 0.3245, 0.3155], ["O", 0.8501, 0.0442, 0.9848], ["O", 0.7218, 0.6506, 0.8028], ["Ta", 0.6532, 0.2941, 0.9986], ["O", 0.4167, 0.3922, 0.3106], ["Ta", 0.4798, 0.1532, 0.5584], ["O", 0.1612, 0.8151, 0.8536], ["Ta", 0.4889, 0.8771, 0.7149], ["O", 0.7149, 0.2772, 0.8456], ["O", 0.9211, 0.3213, 0.7152], ["Ta", 0.9122, 0.9988, 0.8506], ["O", 0.4852, 0.5624, 0.461], ["O", 0.339, 0.8936, 0.7444], ["O", 0.2024, 0.8057, 0.5751], ["O", 0.1281, 0.8885, 0.1177], ["O", 0.5537, 0.5275, 0.7051], ["O", 0.0811, 0.1835, 0.4595], ["Ti", 0.5749, 0.6983, 0.3796], ["O", 0.3946, 0.7221, 0.6073], ["O", 0.8888, 0.5552, 0.6182], ["O", 0.0184, 0.6346, 0.455], ["Ti", 0.0848, 0.8012, 0.9912], ["Ti", 0.957, 0.4641, 0.7417], ["Ta", 0.8649, 0.6534, 0.4869], ["O", 0.8391, 0.1073, 0.7375], ["O", 0.4281, 0.1797, 0.7153], ["O", 0.8558, 0.4844, 0.8511], ["O", 0.0926, 0.4741, 0.8314], ["O", 0.0632, 0.5262, 0.2581]]}, "run_times": ["r²SCAN and HSE06 on the channel in our DFT code, 2 runs (3 to 12 atoms): 17 to 235 s each on 16 vCPUs (AMD EPYC, Intel Xeon).", "melt, quench and vibrations of the glass with PET-MAD, 6 runs (99 atoms): 1,526 to 2,087 s each on 4 vCPUs (AMD EPYC).", "r²SCAN relaxation of the glass in our DFT code, 6 runs (99 atoms): 142 to 1,364 s each on 16 vCPUs (AMD EPYC, Intel Xeon).", "levels of the glass in our DFT code, once with HSE06 and twice with dielectric-dependent PBE0, 6 runs (99 atoms): 264 to 452 s each on 16 vCPUs (AMD EPYC, Intel Xeon).", "melt and quench of the film with PET-MAD, 16 runs (144 atoms): 1,067 to 2,737 s each on 4 vCPUs (AMD EPYC, Intel Xeon).", "relaxation of the sheet on the film with PET-MAD and D3, 16 runs (180 atoms): 475 to 878 s each on 4 vCPUs (AMD EPYC).", "r²SCAN+rVV10 relaxation of the stack in our DFT code, 16 runs (180 atoms): 129 to 225 s each on 16 vCPUs (AMD EPYC, Intel Xeon)."]}